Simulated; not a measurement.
{"property": "capture of carriers at a defect's level", "host": "Hf₀.₅Zr₀.₅O₂ in hafnia's polar orthorhombic form, with Hf and Zr in alternate (001) planes", "formula": "HfZrO4", "space_group": "Pc", "defect": "F on a site of O next to a vacancy of O", "symbol": "F_O–v_O", "level": "(-1/-2)", "lies_on": "site 1 of O's 4 kinds (1 Hf and 2 Zr at a mean 2.11 Å in the crystal) and site 2 of O's 4 kinds (2 Hf and 1 Zr at a mean 2.11 Å in the crystal)", "method": "Every value is calculated by DFT, and not measured, in our plane-wave PAW DFT code. Each is under its method's name: the screened hybrid HSE06; DD-r²SCAN, which is r²SCAN with a share of 1/ε∞ = 0.205 of unscreened exact exchange; the middle-range hybrid HISS; or plain r²SCAN, whose gap is too narrow. The cell has 144 sites, on r²SCAN's lattice, with one mean-value k-point and smooth cutoffs centred on 510 eV (HSE06 and HISS) and 570 eV (DD-r²SCAN and r²SCAN). Each charge's start came from a search of many sites, shapes and spins in r²SCAN and HSE06, on an earlier build. HSE06 relaxed those starts. To find two states that a downhill path joins, one charge's structure is then given the other charge and relaxed. Each method relaxed both states at those spins, and followed each along the line through the minima, with closed shells kept unpolarised. Lower electronic states were searched for at both minima's structures, and not at the other points. The points take a looser SCF tolerance than the default, which moved a test's energy by under 0.2 meV. Where the carrier leaves its orbital on the defect, the difference of the two curves is extended as a straight line. Levels have Kumagai and Oba's correction (Phys. Rev. B 89, 195205), and count from that method's own band edges. The ions beyond the cell are added, as a second vibration that a point charge displaces, to the relaxation energies, Huang–Rhys factors, light, barriers and cross-sections. Cross-sections follow Alkauskas, Yan and Van de Walle (Phys. Rev. B 90, 075202), on each method's anharmonic curves. All take HSE06's electron–phonon coupling with the bands within 26 meV of the edge, uncorrected for the cell's charge, and a point charge's Sommerfeld factor at HSE06's harmonic mean mass. That analysis is by our own code. There is no spin–orbit coupling, dispersion term, vibrational entropy or narrowing of the gap by vibrations.", "lab_check": {"result": "This kind missed most of the marks that were set before it was compared with measurements. Only its levels passed. The figures are HSE06's, mostly for Si, Ge and GaN, and no gate oxide or silicon nitride was checked.", "levels": "Passed in HSE06 and DD-r²SCAN, and missed in the other two. 55 of 57 were found, and missed by 0.13 eV on average (10% of the gap), and by up to 0.67. DD-r²SCAN's missed by 0.13, HISS's by 0.18 and r²SCAN's by 0.28. Differences within a host missed by 0.14 eV, which is 90% of their mean size, though those over 0.2 eV had the right sign in 93% of pairs. The only three in oxides (Ga₂O₃ and ZnO) were all about 0.4 eV too shallow (34 to 71% of their depth). HSE06's gaps of GaN and AlN are 8% too narrow, and the other hybrids' 5 to 16% too wide. Oxides' gaps may be further off.", "relaxation_energies": "Missed. 20 were too large by 0.17 eV on average (53% of the measured mean), as an offset and not a factor, and the other hybrids' were larger still. In GaN about 0.07 eV of that comes from how the measured ones are defined. Changes within a host were good to 28%, and those over 0.1 eV had the right sign in 96% of pairs. Ten phonon energies were 37% too low, largely as they leave out the ions beyond the cell.", "light": "Missed. All 16 energies were too low, by 0.45 eV on average (17%; DD-r²SCAN's missed by 12% and HISS's by 11%) and by up to 1.3 in ZnO, though changes over 0.2 eV within a host all had the right sign. Ten widths in GaN were within 11% on average, but their order was unreliable.", "cross_sections": "Missed badly. 30 of 44 got a value. The 16 that release under three times their relaxation energy were off by a median factor of 10, and by up to 10⁵. The other 14 were off by a median factor of about 6,000, and by up to 10¹⁰ or more, nearly all too low, as were all 7 at attractive centres.", "barriers": "Missed. The cross-sections' own had a value for only 11, which missed by 0.02 eV on average, or as much as their size. Of the 16 classical barriers on the curves, 8 were under 0.1 eV, and the rest were 0.12 to 2.3 eV. So a high barrier or a small cross-section here doesn't show that the real capture is slow."}, "known_error": "A random sample, of 69 levels of 25 defects, was repeated in HSE06 in a cell about twice as large, at one k-point. In gaps over 2 eV the levels moved by 0.3% of the gap on average, the relaxation energies by 1.5% of their mean and the barriers by 5% of theirs. In narrower gaps those were 1.3%, 7% and 27%, the last mostly in a few cases. Cross-sections typically moved under twofold, but at worst by over 10⁵ (in Ge). By the later, fuller set of those repeats, about one in nine distances between the minima, and one in seven Huang–Rhys factors, moved by 10% or more. Searching 26 crossings in all coordinates changed their barriers by about 20% of their mean, and lowered 5 by over 0.1 eV. In a small cell, VASP's HSE06 repeated 172 sums of the two relaxation energies to 0.3% of their mean in the wider gaps, and to 0.5% in the narrower. In one more it ended in another electronic state, and was 55% higher. A barrier that rests on an extended curve is rough. Searching 61 defects again, with three times the random moves, found a lower state at 7 of their 183 stable charges (4%).", "definitions": "Q is the mass-weighted distance along the straight line from the higher charge's minimum (x = 0) to the lower's (x = 1). A charge's relaxation energy is its energy at the other's structure above its own minimum. Its phonon energy is from the cell's curvature along Q about that minimum, and its Huang–Rhys factor counts the phonons in its relaxation. A barrier on the curves is the least classical energy at which the two states meet, with the carrier at its band's edge. Tunnelling or a crossing off the line can make a real activation energy far lower, and a repulsive centre's field adds to it. Marcus's is (released − λ)²/4λ, for the mean relaxation energy λ, where the two are within twofold. A capture is inverted if it releases more than the final charge's relaxation energy. Light's energies are vertical ones, between the level and that band's edge. They're given where they lie in the gap and both charges keep the carrier on the defect, and don't show that it glows. A width is at half height, for a Gaussian. It takes one vibration along the line for all those in the cell, and so is narrower than they would give wherever soft and stiff ones both take part. A cross-section is for direct capture by many phonons alone, into one final structure, and is the coefficient over √(3kT/m), with the density-of-states mass. It leaves out capture through excited or hydrogen-like states, other vibrations, Auger capture and light, so a real one can be far larger. The carrier is taken to be in its band, though many oxides trap holes by themselves. A host's atom between the sites, with an empty site beside it, has sometimes just swung aside by about 1 Å, with its bonds whole. A small v is a vacancy.", "notes_with_values_in_HSE06_unless_they_name_another_method": ["In this host HSE06 traps a hole with no defect, about 0.35 eV from its band's edge. So a defect binds one only by as much as its level is deeper than that.", "Some of these results are doubtful; see the notes after them."], "band_gap_eV": {"HSE06": 5.62, "DD-r²SCAN": 6.33, "HISS": 6.49, "r²SCAN": 4.47}, "level_above_valence_band_eV": {"HSE06": 4.99, "DD-r²SCAN": 5.35, "HISS": 5.7, "r²SCAN": 4.15}, "distance_between_the_minima_u½Å": {"HSE06": 3.06, "DD-r²SCAN": 3.09, "HISS": 3.01, "r²SCAN": 3.04}, "longest_move_of_an_atom_Å": {"HSE06": 0.23, "DD-r²SCAN": 0.24, "HISS": 0.23, "r²SCAN": 0.24}, "part_of_each_relaxation_energy_from_ions_beyond_the_cell_eV": 0.29, "states": [{"charge": -1, "net_spin_μB": 0, "structure_in_HSE06": "One F lies on a 3-fold site of O, with 1 Hf at 2.14 Å, 2 Zr at 2.16 to 2.32 Å and 5 O at 2.50 to 2.72 Å. A 3-fold site of O is empty, 3.22 Å from the F. Of the host's other atoms, these have drawn together: O–Zr from 3.23 to 2.46 Å and Zr–Hf from 3.72 to 3.11 Å.", "relaxation_energy_eV": {"HSE06": 0.99, "DD-r²SCAN": 1.05, "HISS": 1.05, "r²SCAN": 0.96}, "phonon_energy_meV": {"HSE06": 27, "DD-r²SCAN": 27, "HISS": 28, "r²SCAN": 26}, "Huang_Rhys_factor": {"HSE06": 30.0, "DD-r²SCAN": 31.0, "HISS": 31.0, "r²SCAN": 29.0}}, {"charge": -2, "net_spin_μB": 1, "structure_in_HSE06": "One F lies on a 3-fold site of O, with 1 Hf at 2.15 Å, 2 Zr at 2.21 to 2.29 Å and 5 O at 2.49 to 2.71 Å. A 3-fold site of O is empty, 3.18 Å from the F. Of the host's other atoms, these have drawn together: O–Zr from 3.23 to 2.63 Å.", "relaxation_is_a_rough_one_from_an_extended_curve_in": "r²SCAN", "relaxation_energy_eV": {"HSE06": 0.86, "DD-r²SCAN": 0.92, "HISS": 0.93, "r²SCAN": 0.8}, "phonon_energy_meV": {"HSE06": 25, "DD-r²SCAN": 25, "HISS": 26, "r²SCAN": 24}, "Huang_Rhys_factor": {"HSE06": 27.0, "DD-r²SCAN": 28.0, "HISS": 28.0, "r²SCAN": 25.0}}], "electron_capture": {"reaction": "F_O–v_O(-1) + e⁻ → F_O–v_O(-2)", "centre": "repulsive", "energy_released_eV": {"HSE06": 0.63, "DD-r²SCAN": 0.98, "HISS": 0.8, "r²SCAN": 0.31}, "barrier_rests_on_an_extended_curve_in": "DD-r²SCAN", "barrier_on_the_curves_eV": {"HSE06": 0.02, "DD-r²SCAN": 0.0, "HISS": 0.01, "r²SCAN": 0.09}, "Marcus's_barrier_eV": {"HSE06": 0.02, "DD-r²SCAN": 0.0, "HISS": 0.01, "r²SCAN": 0.09}, "emitted_light_eV": {"DD-r²SCAN": 0.06}, "absorbed_light_that_frees_the_carrier_eV": {"HSE06": 1.62, "DD-r²SCAN": 2.03, "HISS": 1.85, "r²SCAN": 1.27}, "direct_multiphonon_cross_section_at_300_K_cm²": {"HSE06": 8.1e-17, "DD-r²SCAN": 1.6e-16, "HISS": 1.1e-16, "r²SCAN": 5.8e-18}, "its_range_among_the_hybrids_in_decades": 0.3, "in_HSE06": {"coupling_eV_per_u½Å": 0.018, "coupling_taken_at": "F_O–v_O(-2)", "Sommerfeld_factor_at_300_K": 0.015, "coefficient_at_300_K_cm³_per_s": 7e-10, "cross_section_cm²": {"150 K": 2.5e-17, "450 K": 1.3e-16}, "its_activation_energy_near_300_K_eV": 0.03}}, "hole_capture": {"reaction": "F_O–v_O(-2) + h⁺ → F_O–v_O(-1)", "centre": "attractive", "energy_released_eV": {"HSE06": 4.99, "DD-r²SCAN": 5.35, "HISS": 5.7, "r²SCAN": 4.15}, "barrier_rests_on_an_extended_curve_in": "HSE06, DD-r²SCAN, HISS and r²SCAN", "barrier_on_the_curves_eV": {"HSE06": "over 2.5", "DD-r²SCAN": "over 2.5", "HISS": "over 2.5", "r²SCAN": "over 2.5"}, "Marcus's_barrier_eV": {"HSE06": "over 2.5", "DD-r²SCAN": "over 2.5", "HISS": "over 2.5", "r²SCAN": "over 2.5"}, "emitted_light_eV": {"HSE06": 3.99, "DD-r²SCAN": 4.3, "HISS": 4.65, "r²SCAN": 3.19}, "its_width_at_0_K_eV": {"HSE06": 0.47, "DD-r²SCAN": 0.48, "HISS": 0.48, "r²SCAN": 0.47}, "absorbed_light_that_frees_the_carrier_eV": {"DD-r²SCAN": 6.27}, "doubts_on_the_cross_section": "In HSE06 the capture releases over three times its relaxation energy, where one vibration gives far too little, and other routes usually take over. An attractive centre often captures much faster through its hydrogen-like states.", "direct_multiphonon_cross_section_at_300_K_cm²": {"HSE06": "under 1e-24", "DD-r²SCAN": "under 1e-24", "HISS": "under 1e-24", "r²SCAN": "under 1e-24"}, "in_HSE06": {"coupling_eV_per_u½Å": 0.012, "coupling_taken_at": "F_O–v_O(-1)", "Sommerfeld_factor_at_300_K": 18.0}}, "agreement_between_methods": {"the_level_lies": {"in the gap's upper half": "HSE06, DD-r²SCAN, HISS and r²SCAN"}, "the_lower_barrier_on_the_curves_is": {"the electron's": "HSE06, DD-r²SCAN, HISS and r²SCAN"}, "the_electron's_capture_is": {"not inverted": "HSE06, HISS and r²SCAN", "inverted": "DD-r²SCAN"}, "the_hole's_capture_is": {"inverted": "HSE06, DD-r²SCAN, HISS and r²SCAN"}, "range_of_λ_among_the_hybrids_as_percent_of_its_mean": 7}, "atoms_in_HSE06": {"orbital_that_takes_the_carrier": "By Löwdin's projections at x = 0.5 and one k-point, which can make like atoms differ, it has 49% on Zr1 (mostly d), 13% on Hf3 (mostly d) and 8% on Hf1 (mostly d), and 3% on the half of the atoms that is furthest from the defect.", "bonds_and_near_distances_that_change_most_Å_from_-1_to_-2": ["Zr1–Hf3 3.185 → 2.985", "O11–Zr3 2.292 → 2.466", "O1–Zr1 2.465 → 2.635", "O2–Hf4 2.316 → 2.175", "Zr3–O9 2.320 → 2.455", "O8–Zr1 2.806 → 2.931", "Hf3–O10 2.092 → 2.182", "Hf3–Hf1 3.596 → 3.546"], "shortest_distances_between_a_vacancy's_neighbours_Å": ["Zr–Hf 3.18 → 2.99 (3.43 in the perfect crystal)", "Zr–Hf 3.11 → 3.12 (3.72 in the perfect crystal)", "Hf–Hf 3.60 → 3.55 (3.77 in the perfect crystal)"], "columns": "atom | place at x = 0, in Å from the defect's middle | move to x = 1, in Å | moments at x = 0 and 1, in μB | Bader charges likewise", "nearest_atoms": ["F1 | 0.74 -0.29 -1.40 | 0.00 -0.02 0.05 | 0.00 0.02 | -0.83 -0.83", "Zr1 | -0.22 1.04 0.00 | -0.11 0.00 0.03 | 0.00 0.49 | 1.60 1.39", "Hf1 | 0.00 -1.29 2.05 | 0.03 0.00 0.03 | 0.00 0.10 | 2.20 2.22", "Hf2 | 0.13 -1.46 -3.08 | -0.02 0.02 0.02 | 0.00 0.01 | 2.78 2.78", "Hf3 | -2.49 1.30 2.21 | 0.08 -0.02 -0.06 | 0.00 0.16 | 2.43 2.14", "Zr2 | 2.52 -1.43 -0.42 | 0.00 0.01 0.01 | 0.00 0.01 | 2.73 2.73", "O1 | 1.60 -0.17 1.14 | 0.07 -0.05 0.06 | 0.00 0.02 | -1.43 -1.42", "O2 | -1.46 2.55 0.87 | 0.04 0.16 0.03 | 0.00 0.03 | -1.41 -1.42", "O3 | 1.45 -2.67 -1.72 | 0.01 0.00 0.00 | 0.00 0.00 | -1.39 -1.39", "O4 | 1.88 -0.39 -3.72 | -0.01 0.00 0.01 | 0.00 0.00 | -1.38 -1.38", "O5 | 3.29 0.27 -1.20 | 0.00 0.01 0.01 | 0.00 0.00 | -1.36 -1.37", "O6 | -3.33 -0.39 1.48 | -0.07 -0.02 0.10 | 0.00 0.01 | -1.40 -1.40", "O7 | -1.89 0.35 -1.18 | 0.08 -0.12 -0.18 | 0.00 0.04 | -1.38 -1.38", "O8 | 1.51 2.38 -1.76 | 0.01 0.02 -0.03 | 0.00 0.00 | -1.37 -1.36", "O9 | -1.14 -2.38 -1.68 | 0.01 -0.04 0.00 | 0.00 0.00 | -1.40 -1.39", "Zr3 | -2.66 -1.29 -0.31 | 0.01 0.10 0.11 | 0.00 0.03 | 2.57 2.46", "Hf4 | 0.15 3.65 2.12 | 0.00 -0.03 -0.01 | 0.00 0.01 | 2.76 2.74", "O10 | -3.88 2.32 3.40 | -0.01 -0.01 -0.01 | 0.00 0.01 | -1.38 -1.39", "O11 | -3.81 -2.73 -1.67 | -0.04 -0.02 -0.01 | 0.00 0.00 | -1.40 -1.40"]}, "curves_in_HSE06": {"columns": "x | Q in u½Å | the cell's energy in eV above its own minimum, of F_O–v_O(-1) | of F_O–v_O(-2). Brackets mark a point that the curve leaves out, as one charge's electrons are changing their state there or before it, and a dash one that wasn't obtained.", "points": ["-1.64 | -5.03 | 2.620 | –", "-1.24 | -3.80 | 1.420 | –", "-0.84 | -2.57 | 0.619 | –", "-0.43 | -1.31 | 0.154 | (0.913)", "0.00 | 0.00 | 0.000 | 0.572", "0.25 | 0.77 | 0.048 | 0.339", "0.50 | 1.53 | 0.187 | 0.158", "0.75 | 2.30 | 0.409 | 0.041", "1.00 | 3.06 | 0.706 | 0.000", "1.47 | 4.50 | 1.442 | 0.160", "1.89 | 5.80 | 2.342 | 0.627", "2.30 | 7.05 | (3.517) | 1.423", "2.71 | 8.31 | – | 2.615"]}, "host_crystal": {"primitive_cell_Å": ["0.0000 5.0511 0.0000", "-0.0077 0.0000 5.0781", "5.2654 0.0000 -0.0080"], "supercell_matrix": [[-2, 1, -1], [1, -2, -1], [-1, -2, 1]], "nearest_image_Å": 12.5, "means_over_directions_in_r²SCAN": {"optical_permittivity": 4.88, "static_permittivity": 23.6, "mean_longitudinal_optical_phonon_meV": 83}, "masses_of_one_band_and_valley_in_HSE06": {"electron": {"density_of_states": 1.8, "harmonic_mean": 1.8}, "hole": {"density_of_states": 2.5, "harmonic_mean": 1.7}}}, "notes_on_the_results": {"notes_with_values_in_HSE06_unless_they_name_another_method": ["This F_O–v_O(-1) lies 0.11 eV above the lowest that was found at that charge, which lies on site 1 of O's 4 kinds (1 Hf and 2 Zr at a mean 2.11 Å in the crystal) and site 3 of O's 4 kinds (2 Hf and 2 Zr at a mean 2.19 Å in the crystal). The level between the two charges' lowest states, which needs a change of site, is at 5.09 eV from the valence band's edge.", "F_O–v_O(-1) is never the lowest charge (a negative U), by at least 0.00 eV: 0 and -2 are equal at 5.10 eV from the valence band's edge, though their lowest states and its own aren't all on one kind of site.", "At the other charge's structure F_O–v_O(-1) has a lower electronic state than the one whose values are given: by 0.07 eV in HSE06 (net spin 0 μB), 0.17 eV in DD-r²SCAN (net spin 2 μB), 0.11 eV in HISS (net spin 2 μB) and 0.11 eV in r²SCAN (net spin 0 μB)."]}, "run_times": ["HSE06 relaxation and search for lower electronic states in our DFT code, 4 runs (143 atoms): 38 to 53 s each on one H100.", "HSE06 in our DFT code: both charges' relaxations, the points of both curves, and the searches for lower electronic states (143 atoms): 255 s on one H100.", "HSE06 relaxation of the perfect supercell, and band edges in the primitive cell, in our DFT code (144 atoms): 24 s on one H200.", "HSE06 electron–phonon couplings with the band edges in our DFT code (143 atoms): 157 s on one H100.", "DD-r²SCAN in our DFT code: both charges' relaxations, the points of both curves, and the searches for lower electronic states (143 atoms): 327 s on one H100.", "DD-r²SCAN relaxation of the perfect supercell, and band edges in the primitive cell, in our DFT code (144 atoms): 31 s on one H200.", "HISS in our DFT code: both charges' relaxations, the points of both curves, and the searches for lower electronic states (143 atoms): 294 s on one H100.", "HISS relaxation of the perfect supercell, and band edges in the primitive cell, in our DFT code (144 atoms): 34 s on one H200.", "r²SCAN in our DFT code: both charges' relaxations, the points of both curves, and the searches for lower electronic states (143 atoms): 1,568 s on 32 vCPUs (AMD EPYC 9755).", "r²SCAN relaxation of the perfect supercell, and band edges in the primitive cell, in our DFT code (144 atoms): 30 s on 32 vCPUs (AMD EPYC)."]}